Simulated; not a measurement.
{"material": "amorphous Si₇₂Zr₂₀B₈ oxide", "family": "silicate glasses and oxynitrides", "design": {"base": "Si", "second": "B", "second_percent": 8, "third": "Zr", "third_percent": 20, "fourth": null, "fourth_percent": 0, "nitrogen": 0}, "nominal_atomic_percent": {"B": 2.7, "O": 66.22, "Si": 24.32, "Zr": 6.76}, "method": "One cell of this glass, which learned potentials quenched from the melt and DFT then relaxed. One cell's values scatter about the glass's. Springs kept the hot anions from pairing. So fast a quench leaves more disorder than a real glass has, and the composition may really crystallise or unmix. VASP then calculated the cells in r²SCAN+rVV10 at one k-point, without spin. A cell counts as relaxed if no force is over 0.15 eV/Å. A learned potential proposes how the ions follow a strain or a field, and directions in which it slides are pinned. That can leave one cell's modulus a fifth too high. The moduli are Voigt's averages, an upper bound. Neighbours are counted within 1.32 times the cation's usual distance to its three nearest anions, and their means are over the cations. The mean bond length averages each kind of bond's median. The formation energy is from the elements' crystals and molecules, whose runs had their own cutoff and k-meshes, with no correction. The electrons' responses are plain r²SCAN's. The spectrum is of independent electrons on a finer mesh, with the empty bands raised by HSE06's shift. Tauc's line is fitted where α is 30,000 to 200,000 per cm, and no gap is given where it ends well below the cells' lowest transitions. The index is at 633 nm, from ε∞ in a finite field, with that spectrum's dispersion.", "check_against_measurements": {"summary": "Against measurements on dense films and bulk glasses of oxides and oxynitrides, this method's mean error, and its root-mean-square error in a change, were: density 1% low and 5% (45 cases); Young's modulus 18% low and 21% (29 cases); index 1% high and 3% (34 cases); dielectric constant κ 3% low and 37% (76 cases); Tauc gap 13% low and 23% (31 cases, and 1 with no value). Over amorphous materials of all sorts, they were 1% high and 2% for 50 bond lengths, and 1% high and 13% for 53 coordination numbers. No formation energy or thermal conductivity was compared.", "properties": {"density": {"bar": "met", "least_change_taken_as_resolved": "12%"}, "Young's modulus": {"bar": "missed, with an error in a change of 21% (23% among films), against a bar of 11% and 64% for predicting no change", "least_change_taken_as_resolved": "26%"}, "refractive index": {"bar": "missed, with an error in a change of 4.1% among films, against a bar of 3.5% and 19% for predicting no change", "least_change_taken_as_resolved": "7%"}, "dielectric constant κ": {"bar": "missed, with an error in a change of 37% (45% among films), against a bar of 15% and 90% for predicting no change", "least_change_taken_as_resolved": "57%"}, "Tauc gap": {"bar": "missed, with an error in a change of 23%, against a bar of 9% and 39% for predicting no change", "least_change_taken_as_resolved": "26%"}, "mean bond length": {"bar": "missed, with an error in a change of 2.7% among films, against a bar of 2% and 22% for predicting no change", "least_change_taken_as_resolved": "4%"}, "mean coordination number": {"bar": "missed, with an error in a change of 13% (15% among films), against a bar of 10% and 69% for predicting no change", "least_change_taken_as_resolved": "17%"}}}, "atoms_in_the_cell": {"B": 2, "O": 65, "Si": 24, "Zr": 7}, "density_g_per_cm3": 2.633, "youngs_modulus_gpa": 56.466, "mean_coordination": 4.242, "mean_bond_length_angstrom": 1.723, "formation_energy_ev_per_atom": -3.045, "static_dielectric_constant": 5.488, "refractive_index": 1.562, "tauc_gap_ev": 6.29, "bulk_modulus_gpa": 29.364, "shear_modulus_gpa": 23.937, "electronic_dielectric_constant": 2.401, "hse06_gap_between_levels_at_gamma_ev": 5.977, "failures": [], "structure_from_the_learned_potential": {"cubic_cell_side_angstrom": 11.503, "positions_angstrom": {"B": [[0.593, 5.201, 8.074], [7.369, 11.34, 6.19]], "O": [[1.472, 0.639, 10.921], [8.472, 6.297, 0.965], [9.526, 3.602, 6.211], [8.635, 11.096, 3.41], [6.791, 3.956, 10.531], [8.536, 8.414, 8.182], [5.015, 4.19, 3.006], [0.71, 6.979, 3.062], [5.133, 5.48, 5.708], [8.353, 10.656, 9.793], [1.276, 5.118, 6.92], [4.521, 9.916, 6.892], [2.697, 4.582, 4.338], [7.865, 8.848, 1.99], [0.938, 6.132, 8.997], [11.062, 4.328, 8.345], [4.34, 6.673, 3.522], [7.475, 6.669, 3.385], [5.843, 4.736, 8.253], [0.341, 2.367, 6.114], [5.639, 8.888, 9.346], [10.193, 10.352, 7.886], [1.206, 10.655, 8.643], [2.317, 8.578, 4.653], [8.117, 11.181, 0.855], [3.392, 8.283, 1.061], [4.475, 6.943, 7.914], [2.301, 1.678, 4.342], [11.344, 8.476, 9.323], [8.266, 1.665, 10.587], [9.91, 7.486, 2.735], [3.085, 0.863, 6.643], [9.267, 4.052, 11.202], [3.926, 1.596, 2.39], [7.451, 10.663, 7.423], [1.032, 9.123, 2.032], [10.405, 0.108, 11.286], [0.631, 8.852, 6.807], [10.875, 5.087, 1.364], [1.646, 3.099, 2.174], [6.281, 11.167, 5.4], [3.475, 3.267, 7.215], [1.8, 9.775, 11.049], [1.423, 0.473, 2.218], [11.214, 9.068, 4.358], [3.633, 11.079, 9.598], [5.509, 8.835, 4.679], [11.416, 4.107, 4.343], [5.033, 2.221, 5.447], [3.241, 7.991, 9.909], [8.352, 0.643, 5.768], [10.31, 9.844, 1.896], [3.845, 10.991, 4.542], [10.315, 6.42, 10.624], [1.293, 10.902, 5.346], [8.618, 3.511, 8.687], [1.176, 7.291, 11.316], [9.216, 5.883, 7.43], [9.878, 1.929, 4.188], [5.34, 1.189, 7.916], [7.586, 6.28, 9.385], [7.291, 1.822, 3.493], [6.854, 6.829, 6.851], [5.239, 6.297, 10.33], [2.691, 5.654, 2.091]], "Si": [[8.716, 10.243, 2.037], [2.321, 1.737, 2.649], [8.691, 10.018, 8.347], [2.465, 8.282, 11.277], [8.409, 7.319, 2.232], [10.642, 2.951, 5.206], [4.704, 7.573, 9.414], [4.331, 1.933, 6.902], [3.75, 5.146, 3.232], [2.585, 0.311, 5.216], [4.98, 10.178, 5.367], [2.072, 11.046, 9.956], [5.452, 5.885, 7.202], [8.529, 1.026, 4.166], [6.344, 5.272, 9.723], [9.599, 4.3, 7.666], [1.016, 9.297, 5.288], [8.841, 0.186, 10.992], [11.211, 8.463, 2.839], [0.171, 7.061, 10.058], [9.732, 5.471, 0.311], [0.113, 9.575, 8.151], [8.094, 6.892, 7.981], [8.258, 3.246, 10.254]], "Zr": [[5.377, 2.316, 3.55], [2.545, 7.759, 2.81], [6.015, 6.968, 4.617], [0.508, 10.948, 0.852], [1.942, 3.575, 5.937], [5.199, 10.718, 8.515], [0.78, 4.848, 2.683]]}}, "structure_relaxed_by_dft": {"cubic_cell_side_angstrom": 11.44, "positions_angstrom": {"B": [[0.589, 5.154, 8.025], [7.335, 11.297, 6.137]], "O": [[1.474, 0.678, 10.91], [8.4, 6.228, 0.965], [9.48, 3.536, 6.155], [8.572, 11.006, 3.399], [6.734, 3.904, 10.511], [8.497, 8.342, 8.118], [5.001, 4.155, 2.955], [0.734, 6.953, 3.062], [5.095, 5.394, 5.648], [8.227, 10.566, 9.72], [1.288, 5.042, 6.878], [4.486, 9.948, 6.9], [2.68, 4.57, 4.293], [7.783, 8.75, 2.022], [0.914, 6.116, 8.928], [10.988, 4.285, 8.305], [4.334, 6.654, 3.519], [7.444, 6.553, 3.415], [5.817, 4.665, 8.221], [0.384, 2.334, 6.097], [5.611, 8.786, 9.255], [10.128, 10.326, 7.848], [1.205, 10.656, 8.605], [2.324, 8.581, 4.634], [8.035, 11.065, 0.84], [3.401, 8.268, 1.042], [4.38, 6.845, 7.849], [2.305, 1.729, 4.28], [11.278, 8.472, 9.296], [8.193, 1.624, 10.54], [9.857, 7.408, 2.743], [3.023, 1.032, 6.602], [9.225, 4.007, 11.118], [3.922, 1.551, 2.319], [7.407, 10.584, 7.345], [1.025, 9.075, 2.001], [10.328, 0.03, 11.166], [0.637, 8.828, 6.785], [10.822, 5.069, 1.346], [1.667, 3.101, 2.089], [6.245, 11.15, 5.346], [3.563, 3.365, 7.233], [1.787, 9.751, 10.986], [1.388, 0.466, 2.241], [11.149, 9.045, 4.336], [3.642, 11.058, 9.572], [5.467, 8.805, 4.691], [11.373, 4.065, 4.303], [5.017, 2.25, 5.405], [3.189, 7.973, 9.825], [8.334, 0.657, 5.734], [10.227, 9.749, 1.874], [3.816, 10.993, 4.541], [10.229, 6.407, 10.555], [1.273, 10.898, 5.341], [8.538, 3.445, 8.622], [1.159, 7.259, 11.267], [9.137, 5.814, 7.378], [9.903, 1.863, 4.135], [5.352, 1.192, 7.87], [7.528, 6.225, 9.365], [7.304, 1.846, 3.455], [6.766, 6.769, 6.842], [5.153, 6.234, 10.276], [2.702, 5.653, 2.06]], "Si": [[8.635, 10.143, 2.033], [2.322, 1.735, 2.587], [8.63, 9.942, 8.28], [2.443, 8.257, 11.212], [8.35, 7.224, 2.251], [10.625, 2.904, 5.172], [4.636, 7.499, 9.334], [4.362, 1.999, 6.892], [3.753, 5.129, 3.206], [2.557, 0.383, 5.197], [4.942, 10.16, 5.366], [2.077, 11.04, 9.917], [5.366, 5.778, 7.159], [8.521, 1.017, 4.131], [6.28, 5.217, 9.698], [9.535, 4.234, 7.613], [1.013, 9.286, 5.268], [8.759, 0.141, 10.917], [11.145, 8.407, 2.827], [0.158, 7.039, 9.999], [9.669, 5.431, 0.293], [0.119, 9.565, 8.121], [8.024, 6.823, 7.948], [8.194, 3.201, 10.194]], "Zr": [[5.367, 2.279, 3.5], [2.569, 7.743, 2.797], [5.992, 6.932, 4.64], [0.489, 10.879, 0.857], [2.014, 3.512, 5.918], [5.244, 10.675, 8.536], [0.796, 4.829, 2.663]]}}, "run_times": ["melt and quench on the learned potential PET-MAD-S 1.6 (with VASP's single points, to correct its pressure), 6 runs (98 to 100 atoms): 2,678 to 8,855 s each on 4 vCPUs (AMD EPYC, Intel Xeon).", "r²SCAN+rVV10 relaxation in VASP, 6 runs (98 to 100 atoms): 296 to 762 s each on 16 vCPUs (AMD EPYC, Intel Xeon).", "r²SCAN response to a field in VASP, 4 runs (98 to 100 atoms): 759 to 3,387 s each on 16 vCPUs (AMD EPYC, Intel Xeon).", "r²SCAN+rVV10 force constants in VASP, 4 runs (98 to 100 atoms): 410 to 549 s each on 16 vCPUs (AMD EPYC).", "r²SCAN+rVV10 elastic constants in VASP, 5 runs (98 to 100 atoms): 665 to 994 s each on 16 vCPUs (AMD EPYC, Intel Xeon).", "HSE06 levels in VASP, 4 runs (98 to 100 atoms): 159 to 238 s each on 16 vCPUs (AMD EPYC, Intel Xeon).", "r²SCAN optical spectrum in VASP, 4 runs (98 to 100 atoms): 718 to 1,317 s each on 16 vCPUs (AMD EPYC).", "r²SCAN response to a field in VASP (again, by damped steps, as the Born charges had missed their sum rule) (98 atoms): 1,080 s on 16 vCPUs (Intel Xeon).", "r²SCAN+rVV10 elastic constants in VASP, with no result: 1,149 s on 16 vCPUs (AMD EPYC)."]}